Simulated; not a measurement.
{"formula": "Mg3PdO2(BO3)2", "space_group": "C2/m", "property": "surface energy and band edges", "of": {"face": "(1 1 -1)", "termination": "O, with 2 O at 0.35 Å beneath it as cut"}, "method": {"name": "r²SCAN on a slab, with HSE06 for the band edges that are marked so", "program": "dft", "known_error": "In our tests on ten faces, ionisation energies were on average 0.4 eV off in HSE06 and 0.8 in r²SCAN, and up to 1.1 and 1.7 too low (MgO), and seven faces' affinities 0.3 and 0.4 eV off on average, and up to 0.9 and 1.2; the surface energy is untested."}, "notes": ["The band edges are the crystal's own, and leave out the face's states in the gap.", "The cut breaks 11.6 Mg–O (2.03 to 2.14 Å) and 3.9 Pd–O (2.01 Å) bonds per nm², for the two new faces together.", "The slab is bare and stoichiometric. A learned potential (PET-OMat) chose its cut and starting positions, from which r²SCAN relaxed it, with its middle held. A reconstruction may have been missed.", "The remaining notes are on the crystal's structure and ground state.", "In our tests on compounds of Rh, Ir, Pd, Pt or Au with oxygen or a halogen, the gap in r²SCAN was typically 30 to 50% narrower than HSE06's, which may itself be too wide."], "structure": {"cell": {"a": 16.832, "b": 3.09, "c": 5.203, "beta": 90.39}, "sites": [["Mg", "2a", 0, 0, 0], ["Mg", "4i", 0.1847, 0, 0.3356], ["Pd", "2d", 0, 0.5, 0.5], ["B", "4i", 0.3508, 0, 0.1585], ["O", "4i", 0.0591, 0, 0.3428], ["O", "4i", 0.3086, 0, 0.3801], ["O", "4i", 0.3227, 0, 0.9169], ["O", "4i", 0.4362, 0, 0.1715]], "relaxed_in": "r²SCAN", "starting_structure": "a guess, made by putting other elements into another crystal's structure, and relaxing or resizing it with learned potentials", "slab": {"atoms": 84, "thickness_A": 15.8, "surface_cell": {"a": 6.05, "b": 8.56, "gamma": 95.6}}}, "values": {"surface_energy_J_per_m2": 1.15, "ionisation_energy_eV": 6.85, "electron_affinity_eV": 4.92, "ionisation_energy_hse06_eV": 7.59, "electron_affinity_hse06_eV": 4.66, "gap_at_face_eV": 0.71, "filled_surface_states_above_valence_top_eV": 0.58, "empty_surface_states_below_conduction_bottom_eV": 0.64, "tensile_surface_stress_averaged_over_directions_N_per_m": 0.4, "outer_atoms_move_out_from_slab_middle_A": {"O": -0.11}}, "ground_state": {"method": "r²SCAN", "program": "dft", "energy_above_hull_meV_per_atom": 0, "magnetic_order": "none"}, "run_times": {"this_property": ["The learned potential PET-OMat, first guess at the structure, which DFT may not use (14 atoms): 14 s on 4 vCPUs (Intel Xeon).", "The learned potential PET-OMat, screening and relaxations of candidate slabs, 3 runs (at most 128 atoms): from 1.8 min (1 face) to 9.8 min (14 faces) on 16 vCPUs (AMD EPYC), summing to 15 min.", "r²SCAN relaxation in a fixed cell, 6 runs (cell with vacuum): from 18 s (28 atoms, 24 k-points, 5 steps) to 91 s (84 atoms, 12 k-points, 6 steps) on 16 vCPUs (Intel Xeon), summing to 4.9 min.", "r²SCAN single point, 5 runs: from 6 s (14 atoms, 84 k-points) to 14 s (28 atoms, 28 k-points, cell with vacuum) on 4 vCPUs (AMD EPYC), summing to 53 s.", "r²SCAN single point, 7 runs (cell with vacuum): from 15 s (56 atoms, 6 k-points) to 69 s (84 atoms, 20 k-points) on 16 vCPUs (Intel Xeon), summing to 4.1 min.", "r²SCAN single point with band energies, 3 runs (cell with vacuum): from 24 s (42 atoms, 28 k-points, bands at 37 k-points) to 2.1 min (84 atoms, 20 k-points, bands at 20 k-points) on 16 vCPUs (Intel Xeon), summing to 4.2 min.", "r²SCAN single point with band energies, 2 runs (14 atoms, bands at 1 k-point): 3 s (64 k-points) and 4 s (100 k-points) on 4 vCPUs (AMD EPYC).", "HSE06 single point with band energies (14 atoms, 100 k-points, bands at 7 k-points): 33 s on 16 vCPUs (Intel Xeon).", "HSE06 single point, 3 runs (cell with vacuum): from 20 s (28 atoms, 12 k-points) to 2.0 min (56 atoms, 6 k-points) on 16 vCPUs (Intel Xeon), summing to 4.2 min.", "Together these used 8.8 vCPU-hours.", "These runs were for 3 cuts of its faces together."]}}